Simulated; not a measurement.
{"formula": "CaIrF6·2H2O", "space_group": "P2_1/c", "property": "a calculation that gave no result", "of": {"calculation": "Bader's analysis"}, "method": {"name": "Bader's analysis, for the crystal as relaxed in r²SCAN", "program": "dft"}, "notes": ["The remaining notes are on the crystal's structure and ground state.", "The magnetic orders were compared without spin–orbit coupling, which is strong on Ir, and can change which is lowest.", "r²SCAN can choose the wrong magnetic order, or give one to a crystal that really has none."], "caution": "The crystal's structure or ground state is in some doubt; see the notes after the results.", "structure": {"cell": {"a": 5.871, "b": 9.421, "c": 11.571, "beta": 110.61}, "sites": [["Ca", "4e", 0.2191, 0.1783, 0.0496], ["Ir", "4e", 0.1355, 0.5395, 0.2322], ["O", "4e", 0.1997, 0.5812, 0.584], ["O", "4e", 0.4613, 0.7054, 0.0097], ["H", "4e", 0.2267, 0.5946, 0.6716], ["H", "4e", 0.3115, 0.6464, 0.5651], ["H", "4e", 0.3465, 0.65, 0.9426], ["H", "4e", 0.5115, 0.6445, 0.0816], ["F", "4e", 0.0011, 0.6707, 0.3193], ["F", "4e", 0.0024, 0.6475, 0.0835], ["F", "4e", 0.1826, 0.5585, 0.8132], ["F", "4e", 0.2715, 0.0663, 0.8833], ["F", "4e", 0.2758, 0.0943, 0.6518], ["F", "4e", 0.4469, 0.6462, 0.2757]], "relaxed_in": "r²SCAN", "starting_structure": "a measured one from the Crystallography Open Database"}, "ground_state": {"method": "r²SCAN", "program": "dft", "energy_above_hull_meV_per_atom": 95, "magnetic_order": "antiferromagnetic", "kind_of_order_is_decided_in_this_method": false}, "notes_on_the_results": {"notes": ["The DFT code has no result, since this run didn't finish.", "The remaining notes are on the crystal's structure and ground state.", "The magnetic order is undecided, since the lowest states are too close to rank with confidence.", "Without a U, the gap in r²SCAN of a compound with moments on an open d shell can be several times too narrow."]}, "run_times": {"this_calculation": ["r²SCAN single point with Bader charges, stopped by an error, 3 runs (56 atoms, 72 k-points, spin-polarised): 5.9 to 20 min each on 16 vCPUs (AMD EPYC), summing to 33 min."]}}